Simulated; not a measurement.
{"material": "CuZn(110) on C(001) (diamond structure)", "family": "metal films on covalent crystals", "design": {"metal": "CuZn(110)", "substrate": "diamond(001)"}, "interface": "CuZn(110) on C(001) (diamond structure)", "metal_structure": "caesium chloride", "model": "A clean film on a clean face, at 0 K. It is strained to a common cell with at least six of its atoms to a layer, and never to a smaller one or a multiple of that, even where the two lattices match, so it usually meets the face at many different sites. The work of adhesion is the work to part them, or twice the metal's surface energy if that is less. The contact angle follows from it by the Young–Dupré equation.", "method": "r²SCAN+rVV10 with PAW at 450 eV, in the DFT code. The learned potential PET-MAD searched for the face's reconstruction and the film's placing, and DFT relaxed the lowest that it found, with the ceramic's lower half held and the film's outer layers rigid. There is no dipole correction. Each material's crystal and surface energy, and an insulator's band edges, were calculated once beforehand, and aren't among this design's timed runs.", "check_against_measurements": {"summary": "This method failed its check. The work of adhesion was compared with published wetting, mostly read at second hand. Nearly all is of liquid drops, whose works were divided by 0.78, the median ratio of the liquids' measured tensions to the calculated surface energies. On 27 pairs, changes were 0.65 J/m² off, where 0.45 was allowed and predicting none gives 0.61, and the values were 0.7 J/m² too high on average, perhaps because the measured faces were oxidised. Changes of metal on one crystal were 0.44 off, against 0.70, and changes of crystal 0.92, against 0.36. The angle was not scored, and the height and the barrier are unchecked. Only six of the listed crystals were compared, and no film of Sb, Bi or a compound.", "properties": {}}, "known_limit": "The work to part is the strained film's, while the metal's surface energy is the unstrained one. The contact angle, the cap on the work of adhesion and any interface energy therefore mix the two, and may be biased where the strain changes the film's area by over 5%, as it does in this cell. The size of that bias wasn't calculated.", "warnings": ["The film is perfectly ordered, and none of its elements is let gather at a face. Its contact angle is only formal."], "work_of_adhesion_J_per_m2": 3.11, "work_to_part_J_per_m2": 3.11, "work_to_part_before_sides_relax_J_per_m2": 4.42, "work_to_part_by_PET_MAD_J_per_m2": 2.38, "given_back_as_sides_relax_J_per_m2": {"film": 0.07, "ceramic": 1.24}, "contact_angle_degrees": 22, "metal_surface_energy_J_per_m2": 1.61, "ceramic_surface_energy_mean_of_both_faces_J_per_m2": 5.57, "first_layer_above_highest_ceramic_atom_angstrom": 1.86, "first_layer_to_nearest_ceramic_atom": {"Cu–C": {"least_angstrom": 2.04, "mean_angstrom": 2.06, "film_atoms": 3, "film_atoms_near_the_least": 3, "near_means_within_angstrom": 0.35}, "Zn–C": {"least_angstrom": 2.0, "mean_angstrom": 2.1, "film_atoms": 3, "film_atoms_near_the_least": 3, "near_means_within_angstrom": 0.35}}, "in_the_top_angstrom_of_a_cell_of_the_bare_face": "4 C", "area_angstrom2": 38.0, "film_principal_strains": [0.0603, -0.0004], "angle_as_laid_between_film_shortest_in_plane_bond_and_face_shortest_repeat_degrees": 18.4, "k_mesh": [5, 4, 1], "electron_barrier_with_HSE06_edges_eV": 4.62, "ceramic_HSE06_gap_on_its_mesh_eV": 5.34, "barrier_range_over_the_middle_atoms_eV": 0.44, "barrier_definition": "The bulk's HSE06 conduction edge, lined up on the electrostatic potential at the slab's middle atoms, less the slab's r²SCAN+rVV10 Fermi level. The range is the span of those atoms' line-ups. That span is between single sites of a thin, relaxed slab, and isn't the mean's error. In 173 test designs the innermost atoms alone moved the mean by at most about 0.25 eV.", "bulk_HSE06_and_r2SCAN_edges_seconds_on_16_CPUs": 7, "crystals": ["CuZn is indexed in Pm-3m, with a = 2.906 Å, as DFT relaxed it. It started from the Crystallography Open Database's entry 9008814, which PET-MAD relaxed first."], "structure_relaxed_by_PET_MAD": {"cell_angstrom": [[5.032, 0.0, 0.0], [0.0, 7.548, 0.0], [0.0, 0.0, 26.734]], "elements": ["C", "C", "C", "C", "C", "C", "C", "C", "C", "C", "C", "C", "C", "C", "C", "C", "C", "C", "C", "C", "C", "C", "C", "C", "C", "C", "C", "C", "C", "C", "C", "C", "C", "C", "C", "C", "C", "C", "C", "C", "C", "C", "C", "C", "C", "C", "C", "C", "C", "C", "C", "C", "C", "C", "C", "C", "C", "C", "C", "C", "Zn", "Zn", "Zn", "Cu", "Cu", "Cu", "Zn", "Zn", "Zn", "Cu", "Cu", "Cu", "Zn", "Zn", "Zn", "Cu", "Cu", "Cu", "Zn", "Zn", "Zn", "Cu", "Cu", "Cu"], "positions_angstrom": [[0.687, 1.26, 5.5], [0.687, 3.776, 5.5], [0.687, 6.292, 5.5], [4.344, 1.26, 5.5], [4.344, 3.776, 5.5], [4.344, 6.292, 5.5], [1.165, 0.002, 6.179], [1.165, 2.517, 6.179], [1.165, 5.033, 6.179], [3.866, 0.002, 6.179], [3.866, 2.518, 6.179], [3.866, 5.034, 6.179], [5.031, 0.001, 7.237], [5.031, 2.517, 7.237], [5.031, 5.033, 7.237], [2.516, 0.001, 6.983], [2.516, 2.517, 6.983], [2.516, 5.033, 6.983], [2.516, 1.259, 7.928], [2.516, 3.775, 7.928], [2.516, 6.291, 7.928], [5.032, 1.259, 8.072], [5.032, 3.775, 8.072], [5.032, 6.291, 8.072], [1.258, 1.258, 8.896], [1.258, 3.774, 8.896], [1.258, 6.29, 8.896], [3.774, 1.258, 8.896], [3.774, 3.774, 8.896], [3.774, 6.29, 8.896], [1.28, 0.0, 9.785], [1.281, 2.515, 9.785], [1.28, 5.032, 9.785], [3.75, 0.0, 9.785], [3.75, 2.515, 9.785], [3.75, 5.033, 9.785], [-0.001, 0.001, 10.618], [-0.0, 2.516, 10.618], [-0.001, 5.033, 10.618], [2.515, 0.0, 10.737], [2.516, 2.516, 10.736], [2.515, 5.032, 10.735], [2.514, 1.26, 11.664], [2.515, 3.774, 11.663], [2.516, 6.289, 11.663], [5.032, 6.294, 11.464], [5.029, 1.256, 11.466], [5.031, 3.775, 11.461], [1.161, 1.264, 12.477], [1.163, 3.773, 12.471], [1.162, 6.288, 12.477], [3.866, 1.261, 12.479], [3.866, 3.775, 12.471], [3.867, 6.285, 12.475], [0.816, 0.001, 13.278], [0.79, 2.519, 13.245], [0.806, 5.031, 13.279], [4.208, -0.002, 13.278], [4.221, 2.518, 13.284], [4.235, 5.03, 13.245], [3.956, 4.961, 15.211], [6.065, 2.579, 15.221], [7.556, 7.534, 14.888], [6.5, 5.092, 15.199], [3.513, 2.428, 15.198], [5.042, 7.533, 15.196], [5.936, 6.338, 17.21], [7.596, 3.809, 17.137], [4.344, 8.864, 17.209], [5.082, 3.83, 17.184], [6.869, 8.765, 17.083], [3.416, 6.422, 17.098], [4.321, 5.109, 19.179], [5.998, 2.593, 19.179], [7.676, 7.625, 19.179], [6.837, 5.109, 19.179], [3.482, 2.593, 19.179], [5.16, 7.625, 19.179], [5.998, 6.367, 21.234], [7.676, 3.851, 21.234], [4.321, 8.883, 21.234], [5.16, 3.851, 21.234], [6.837, 8.883, 21.234], [3.482, 6.367, 21.234]]}, "structure_relaxed_by_DFT": {"cell_angstrom": [[5.032, 0.0, 0.0], [0.0, 7.548, 0.0], [0.0, 0.0, 26.734]], "elements": ["C", "C", "C", "C", "C", "C", "C", "C", "C", "C", "C", "C", "C", "C", "C", "C", "C", "C", "C", "C", "C", "C", "C", "C", "C", "C", "C", "C", "C", "C", "C", "C", "C", "C", "C", "C", "C", "C", "C", "C", "C", "C", "C", "C", "C", "C", "C", "C", "C", "C", "C", "C", "C", "C", "C", "C", "C", "C", "C", "C", "Zn", "Zn", "Zn", "Cu", "Cu", "Cu", "Zn", "Zn", "Zn", "Cu", "Cu", "Cu", "Zn", "Zn", "Zn", "Cu", "Cu", "Cu", "Zn", "Zn", "Zn", "Cu", "Cu", "Cu"], "positions_angstrom": [[0.687, 1.26, 5.5], [0.687, 3.776, 5.5], [0.687, 6.292, 5.5], [4.344, 1.26, 5.5], [4.344, 3.776, 5.5], [4.344, 6.292, 5.5], [1.165, 0.002, 6.179], [1.165, 2.517, 6.179], [1.165, 5.033, 6.179], [3.866, 0.002, 6.179], [3.866, 2.518, 6.179], [3.866, 5.034, 6.179], [5.031, 0.001, 7.237], [5.031, 2.517, 7.237], [5.031, 5.033, 7.237], [2.516, 0.001, 6.983], [2.516, 2.517, 6.983], [2.516, 5.033, 6.983], [2.516, 1.259, 7.928], [2.516, 3.775, 7.928], [2.516, 6.291, 7.928], [5.032, 1.259, 8.072], [5.032, 3.775, 8.072], [5.032, 6.291, 8.072], [1.258, 1.258, 8.896], [1.258, 3.774, 8.896], [1.258, 6.29, 8.896], [3.774, 1.258, 8.896], [3.774, 3.774, 8.896], [3.774, 6.29, 8.896], [1.282, 0.0, 9.784], [1.282, 2.515, 9.785], [1.282, 5.032, 9.784], [3.75, 0.0, 9.784], [3.751, 2.516, 9.785], [3.751, 5.033, 9.784], [0.001, 0.001, 10.618], [0.001, 2.516, 10.619], [0.001, 5.033, 10.619], [2.517, 0.0, 10.735], [2.517, 2.517, 10.736], [2.517, 5.032, 10.736], [2.517, 1.259, 11.664], [2.517, 3.774, 11.666], [2.517, 6.29, 11.664], [5.035, 6.294, 11.465], [5.031, 1.256, 11.465], [5.033, 3.774, 11.463], [1.17, 1.263, 12.473], [1.173, 3.773, 12.471], [1.17, 6.289, 12.475], [3.865, 1.26, 12.476], [3.863, 3.776, 12.471], [3.864, 6.285, 12.472], [0.827, 0.003, 13.27], [0.799, 2.518, 13.238], [0.809, 5.031, 13.272], [4.206, -0.003, 13.271], [4.227, 2.518, 13.274], [4.238, 5.031, 13.236], [4.099, 5.0, 15.23], [5.968, 2.568, 15.234], [7.563, 7.543, 14.835], [6.636, 5.076, 15.155], [3.42, 2.478, 15.146], [5.05, 7.544, 15.193], [5.912, 6.323, 17.166], [7.614, 3.814, 17.124], [4.322, 8.896, 17.161], [5.104, 3.842, 17.183], [6.848, 8.753, 17.067], [3.388, 6.445, 17.077], [4.306, 5.112, 19.142], [5.983, 2.596, 19.142], [7.661, 7.628, 19.142], [6.822, 5.112, 19.142], [3.467, 2.596, 19.142], [5.145, 7.628, 19.142], [5.983, 6.37, 21.197], [7.661, 3.854, 21.197], [4.306, 8.886, 21.197], [5.145, 3.854, 21.197], [6.822, 8.886, 21.197], [3.467, 6.37, 21.197]]}, "run_times": ["search of a film's placings with PET-MAD (84 atoms): 46 s on 16 vCPUs (AMD EPYC).", "r²SCAN+rVV10 relaxation of a slab, 5 runs (24 to 84 atoms): 22 to 289 s each on 16 vCPUs (AMD EPYC, Intel Xeon).", "r²SCAN+rVV10 levels of a slab (84 atoms): 32 s on 16 vCPUs (AMD EPYC)."]}